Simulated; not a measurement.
{"property": "binding of a point defect to a dislocation", "host": "Si", "host_structure": "diamond-cubic", "dislocation": "perfect 60° dislocation", "burgers_vector": "1/2⟨110⟩, 3.85 Å long", "line": "⟨110⟩", "glide_plane": "{111}", "form": "glide set, with a 5/7 ring and its core atoms paired along the line (rings as seen along the line)", "defect": "interstitial Ag", "series": ["Interstitials at the perfect 60° dislocation (glide set) in Si, by defect", "Interstitial Ag at the dislocations of Si, by dislocation", "Interstitial Ag at the perfect 60° dislocation (glide set) in diamond-cubic elements, by host"], "definition": "The defect's energy in the perfect crystal less that at its best place found at the core, each over the same cell without it, so that a positive value means attraction. The defect is defined by the atoms added and removed, and may take any shape. The main value has the Fermi level at the middle of each method's own gap, and on each side the charge that HSE06 makes stable there, among those found. The cores' own bands keep their filling.", "cell": "A periodic cell of 576 atoms, 15.4 Å long along the line, has two straight dislocations of opposite sign. Each lies 18 Å from the nearest other, and the cell was strained to cancel its mean stress, except along the line. They were begun undissociated, and the cell is too small for widely split partials. One dislocation takes the defect.", "method": "Plane-wave PAW DFT in our DFT code, at 0 K, with no vibrations or spin–orbit coupling. Every run has a cutoff of 330 eV (the middle of its fade, and below the program's default for many elements) and Gaussian smearing of 0.01 eV. r²SCAN relaxed the structures, at its own lattice. The values in HSE06 and a dielectric-dependent r²SCAN hybrid (8.5% exact exchange, which is 1/ε∞ in r²SCAN) are single points on those. Each supercell's energy follows our DFT code's search for lower electronic states, magnetic ones included. The reference is a perfect supercell of 576 atoms with the same length along the line. Forces are under 0.02 eV/Å, at the k-point (¼, ¼, ¼). Charged cells have Kumagai and Oba's correction, with r²SCAN's static permittivity (a mean of 11.7), and the two cells are aligned by the potential at the atoms farthest from the cores. A charge counts only where our own test finds its carriers bound to the defect, and not spread through the cell or along a core. A carrier that only a hybrid's own relaxation would trap is missed.", "search": "At the core the learned potential PET-MAD made 96 relaxations, from unlike hollows and other places and from random leaps. At each charge of the main search another learned potential relaxed 76 starts. In 40 more in all, the interstitial had changed places with a near atom. DFT relaxed 8 structures: the lowest of those, and at other charges its own lowest. The perfect crystal was searched likewise, with 3 in DFT.", "known_errors": "This kind of calculation missed its small check against measurements. In Si, r²SCAN binds neutral O 44% and neutral B 90% more strongly than measured, and neutral Au 53% more weakly, though measurements average over sites. A weaker check of sites, mostly against images of nitride alloys, passed with 9 of 10: in eight cases in GaN, AlN and diamond (four from one experiment) r²SCAN puts the solute on the observed side of the core, as its size alone would, and in GaN it picks the dislocation that gathers more Al, but not the one that gathers more Mg. Binding energies in other hosts, and the charge levels, are unchecked. In 15 repeats, a cell with 1.8 times the atoms changed r²SCAN's binding by 0.025 eV (3%) on average, and by up to 0.08 eV (20%) for a charged dopant in GaAs. In 5, a longer line changed it by 0.016 eV (1%) on average. In 29 random cases, two searches from different seeds, one twice as wide and neither with exchanges of atoms, gave main values within 0.05 eV in 25. For a vacancy and an interstitial in SiC they differed by 0.6 and 0.7 eV (19 and 66%). In 6 cases the energy at some charge differed by over 0.1 eV, so the other charges and the levels are less sure. On 67 bindings in 14 semiconductors, r²SCAN in VASP differed by 0.024 eV (2%) on average, and at most by 0.18 eV (43%), for Cu in InP. That leaves out five in which VASP ended in another spin state, and those in which it gave no value. In 58 tests of r²SCAN, PBEsol and RPBE on small cells, these settings gave forces within 0.5% of those at 600 eV with the default cores.", "doubts": ["Some of these results are doubtful; see the notes after them."], "charge": {"at_the_core": 1, "in_the_perfect_crystal": 1}, "binding_energy_eV": {"r²SCAN": 1.43, "HSE06": 1.43, "dielectric-dependent r²SCAN hybrid": 1.43}, "agreement": "All find attraction. They span 0.00 eV, or 0% of their mean size.", "by_charge": {"+3": {"r²SCAN at the core": "leaves holes in a band", "r²SCAN in the perfect crystal": "not calculated"}, "+1": {"r²SCAN at the core": "8 Si at 2.63–3.22 Å, 0.0 μB", "r²SCAN in the perfect crystal": "10 Si at 2.50–2.79 Å, 0.0 μB", "binding_eV": {"r²SCAN": 1.43, "HSE06": 1.43}}, "0": {"r²SCAN at the core": "leaves electrons in a band", "r²SCAN in the perfect crystal": "leaves electrons in a band"}, "−1": {"r²SCAN at the core": "leaves electrons in a band", "r²SCAN in the perfect crystal": "not calculated"}}, "charge_levels": {"about": "Transitions between the charges that count, in eV above the perfect crystal's valence edge, so with no shallow, hydrogen-like ones. HSE06 has only the charges that r²SCAN makes stable in or near its gap, at the core or in the crystal. The core's are given only within the window in which the clean core stays neutral, as judged by the clean array's bands and by opening a bond to trap two carriers.", "r²SCAN": {"crystal's_gap": 0.77, "in_the_perfect_crystal": "none found", "window": [0.21, 0.34], "at_the_core": "none found", "binding_eV_with_the_Fermi_level_at_the_window's_ends": [1.43, 1.43]}, "HSE06": {"crystal's_gap": 1.15, "in_the_perfect_crystal": "none found", "window": [0.23, 0.73], "at_the_core": "none found", "binding_eV_with_the_Fermi_level_at_the_window's_ends": [1.43, 1.43]}}, "by_place": {"about": "r²SCAN's binding at each unlike place that it relaxed, with the charge +1 there and in the perfect crystal.", "columns": ["x from the core's middle (Å)", "y", "the clean site's volume (% over the crystal's)", "nearest atoms", "binding (eV)"], "rows": [[-0.6, 0.2, 3.5, "8 Si at 2.63–3.22 Å", 1.43], [0.3, -1.8, 4.7, "6 Si at 2.42–2.91 Å", 1.21]]}, "structures_in_r²SCAN": {"about": "Of the main states. Atoms are given in Å from the guest, with z along the line, and at the core y normal to {111}. The crystal's nearest neighbours are 2.36 Å apart. An interstitial's clean site is the six nearest atoms of the clean cell. A Löwdin charge depends on its basis, and suits only a comparison of the two places.", "clean_core": {"period_ang": 7.7, "in_7.70_ang_of_line": {"rings_of_3_4_5_or_7_atoms": {"5": 5, "7": 6}, "atoms_without_their_four_usual_neighbours": {}}, "shortest_and_longest_bonds_ang": {"Si–Si": [2.28, 2.54]}, "least_and_greatest_bond_angle_deg": [91, 138]}, "at_the_core": {"ang_from_the_core's_middle": 0.6, "side": "level with its middle", "clean_site's_Voronoi_volume_percent_over_the_crystal's": 3.5, "electron's_potential_energy_at_the_clean_site_over_the_far_atoms'_eV": 0.04, "nearest_atoms": "8 Si at 2.63–3.22 Å", "host_atoms_that_moved_over_0.3_bonds": 0, "Lowdin_charge_e": 0.74, "moment_added_to_the_cell_muB": 0.0, "charge_correction_eV": 0.06, "atoms": ["Ag 0.00 0.00 0.00", "Si 2.16 0.18 -1.49", "Si 0.08 0.32 2.67", "Si -0.01 0.37 -2.70", "Si -1.79 -0.92 1.90", "Si -0.30 2.42 1.51", "Si -1.87 -0.87 -2.07", "Si -2.97 -0.08 -0.12", "Si 3.07 -0.87 0.46", "Si 2.37 0.10 2.47", "Si -1.39 3.18 -0.44", "Si -0.40 2.62 -2.47", "Si 2.73 2.40 -1.02", "Si 1.79 3.24 0.99", "Si -1.25 -3.18 -1.79", "Si 0.05 -3.87 0.20", "Si -1.24 -3.23 2.08", "Si 2.48 -3.20 0.41", "Si -3.47 2.24 -0.38"]}, "in_the_perfect_crystal": {"nearest_atoms": "10 Si at 2.50–2.79 Å", "host_atoms_that_moved_over_0.3_bonds": 0, "Lowdin_charge_e": 0.88, "moment_added_to_the_cell_muB": 0.0, "charge_correction_eV": 0.06, "atoms": ["Ag 0.00 0.00 0.00", "Si 1.18 -0.84 -2.03", "Si 0.00 2.50 0.00", "Si -2.35 -0.83 0.00", "Si 1.18 -0.83 2.04", "Si 1.14 1.60 -1.96", "Si -1.13 -1.61 -1.96", "Si -2.27 1.60 0.00", "Si 1.14 1.60 1.97", "Si -1.13 -1.61 1.97", "Si 2.27 -1.61 0.00"]}}, "notes_on_the_results": {"doubts": ["In r²SCAN the clean cell would itself take up charge at that Fermi level, so the neutral line isn't the true reference there."]}, "run_times": ["r²SCAN relaxation of the host alone in the dipole's cell, with a search for lower electronic states, in our DFT code (576 atoms): 521 s on 32 vCPUs (Intel Xeon).", "a search of a defect's sites and shapes, with the learned potential PET-MAD, 2 runs (576 atoms): 388 to 777 s each on 16 vCPUs (AMD EPYC).", "r²SCAN relaxation of the defect in the dipole's cell, with a search for lower electronic states, in our DFT code, 8 runs (577 atoms): 32 to 50 s each on one H100.", "relaxations with a learned potential, and not DFT, 10 runs (577 atoms): 6 to 22 s each on one shared H100.", "HSE06 single point of the defect in the dipole's cell, with a search for lower electronic states, in our DFT code (577 atoms): 53 s on one H100.", "HSE06 single point of the host alone in the dipole's cell, with a search for lower electronic states, in our DFT code (576 atoms): 46 s on one H200.", "r²SCAN relaxation of carriers that the clean core traps, in the dipole's cell, with a search for lower electronic states, in our DFT code, 2 runs (576 atoms): 480 to 506 s each on 32 vCPUs (AMD EPYC).", "dielectric-dependent r²SCAN hybrid single point of the defect in the dipole's cell, with a search for lower electronic states, in our DFT code (577 atoms): 67 s on one H100.", "dielectric-dependent r²SCAN hybrid single point of the host alone in the dipole's cell, with a search for lower electronic states, in our DFT code (576 atoms): 60 s on one H200.", "r²SCAN relaxation of the host alone in the perfect supercell, with a search for lower electronic states, in our DFT code (576 atoms): 321 s on 32 vCPUs (AMD EPYC).", "r²SCAN relaxation of the defect in the perfect supercell, with a search for lower electronic states, in our DFT code, 3 runs (577 atoms): 418 to 653 s each on 32 vCPUs (AMD EPYC).", "HSE06 single point of the defect in the perfect supercell, with a search for lower electronic states, in our DFT code (577 atoms): 51 s on one H200.", "HSE06 single point of the host alone in the perfect supercell, with a search for lower electronic states, in our DFT code (576 atoms): 47 s on one H100.", "dielectric-dependent r²SCAN hybrid single point of the defect in the perfect supercell, with a search for lower electronic states, in our DFT code (577 atoms): 65 s on one H200.", "dielectric-dependent r²SCAN hybrid single point of the host alone in the perfect supercell, with a search for lower electronic states, in our DFT code (576 atoms): 56 s on one H200."]}